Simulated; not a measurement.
{"material": "amorphous Hf₉₂La₈ oxide", "nominal_atomic_percent": {"Hf": 31.08, "La": 2.7, "O": 66.22}, "how_its_cells_were_made": "The learned potential PET-MAD-S 1.6 cooled 6 melts of about 100 atoms (starting temperature 4400 to 4500 K) at 96 to 99 K/ps, with its pressure corrected to DFT's, to 45% of their starting temperature, and then to 300 K in a few ps. VASP, in r²SCAN+rVV10 without spin, then relaxed each glass's atoms and volume at 0 K. Springs kept the hot anions from pairing. So fast a quench leaves more disorder than a real glass has, and the composition may really crystallise or unmix.", "cell": "Number 1 of 6. One cell's values scatter about the glass's.", "atoms_in_the_cell": {"Hf": 31, "La": 2, "O": 65}, "structure": {"method": "A learned potential's quench, last relaxed in r²SCAN+rVV10 by our DFT code.", "cubic_cell_side_angstrom": 10.649, "positions_angstrom": {"Hf": [[6.57, 5.46, 2.54], [0.26, 6.87, 8.42], [6.61, 3.74, 5.57], [0.22, 9.37, 0.04], [10.47, 0.09, 5.51], [8.45, 8.64, 3.1], [5.52, 2.81, 10.41], [2.98, 8.61, 6.79], [8.57, 6.76, 0.21], [8.18, 4.13, 8.43], [10.54, 1.7, 2.26], [3.83, 5.1, 4.68], [3.88, 0.86, 5.2], [8.14, 6.72, 5.77], [1.9, 0.74, 8.28], [3.82, 3.23, 7.5], [0.55, 3.95, 7.42], [4.24, 2.85, 2.5], [0.58, 7.04, 4.95], [8.21, 9.12, 8.17], [4.74, 10.47, 9.11], [6.92, 9.7, 0.47], [7.56, 1.25, 2.94], [3.18, 8.3, 10.5], [9.75, 4.78, 3.25], [1.36, 2.95, 4.82], [2.55, 6.68, 2.38], [6.91, 0.8, 6.42], [5.06, 8.48, 4.32], [2.15, 9.91, 2.97], [9.24, 1.63, 10.05]], "La": [[5.62, 6.48, 8.37], [1.71, 4.25, 0.06]], "O": [[3.96, 8.18, 8.59], [7.27, 5.19, 6.86], [1.55, 7.21, 6.78], [9.72, 5.32, 7.61], [0.79, 3.44, 2.92], [7.58, 2.86, 9.95], [2.51, 1.72, 6.41], [3.2, 4.76, 2.68], [8.8, 0.97, 1.32], [5.51, 4.01, 3.83], [3.58, 0.79, 3.08], [4.35, 1.77, 8.84], [1.68, 8.47, 1.35], [0.2, 0.36, 9.42], [9.86, 2.98, 8.63], [5.68, 10.42, 5.09], [1.92, 2.79, 8.6], [0.72, 8.96, 4.25], [5.15, 2.12, 6.27], [5.99, 0.74, 10.45], [1.52, 5.26, 8.61], [4.56, 7.63, 6.04], [5.11, 6.48, 3.65], [4.93, 4.19, 8.95], [3.19, 9.58, 4.91], [7.81, 5.0, 4.34], [3.15, 6.39, 0.43], [7.17, 7.36, 1.83], [2.54, 6.65, 4.47], [2.32, 4.24, 6.22], [7.28, 1.96, 4.77], [0.09, 4.78, 5.15], [9.1, 10.48, 3.87], [9.01, 2.8, 3.1], [0.01, 2.11, 6.13], [0.05, 2.59, 0.5], [9.35, 6.97, 4.02], [1.1, 10.05, 6.9], [8.54, 5.27, 1.72], [7.17, 8.15, 9.82], [7.52, 5.61, 9.59], [3.67, 10.46, 7.31], [3.36, 2.9, 4.38], [6.4, 10.23, 7.93], [4.98, 9.14, 0.13], [7.11, 8.05, 4.56], [0.66, 6.15, 2.74], [9.61, 8.2, 9.29], [5.69, 4.41, 1.16], [8.35, 10.47, 9.75], [9.29, 8.65, 1.2], [7.19, 7.73, 7.19], [10.37, 6.02, 10.34], [9.77, 7.68, 6.5], [8.74, 10.52, 6.67], [6.01, 2.02, 2.02], [3.68, 8.48, 2.7], [4.87, 4.68, 6.35], [1.04, 0.99, 4.02], [0.82, 0.05, 1.56], [7.43, 2.65, 7.2], [6.92, 9.93, 2.49], [3.59, 2.79, 0.65], [1.42, 8.24, 9.43], [2.78, 10.38, 9.83]]}}, "density": {"method": "The volume that VASP's r²SCAN+rVV10 gave after the learned potential's quench.", "known_error": "It was 4% from the measured density (root mean square) in 45 oxide glasses and dense films.", "g_per_cm3": 9.42}, "thermal_conductivity": {"method": "Calculated by the harmonic theory of Allen and Feldman, in r²SCAN+rVV10 without spin, by our plane-wave PAW DFT code. That relaxed the cell's atoms again at its volume, to 0.003 eV/Å, and found its force constants by perturbation theory, at 500 eV and Γ. They were interpolated to 4×4×4 wavevectors, with the long-ranged forces of the Born charges. A mode's diffusivity sums its couplings to the others by the heat flux, and we gave that sum's delta function a Gaussian's standard deviation of 1.1 meV, which is four spacings of the lower half of the modes. The modes have Bose–Einstein statistics, and the structure is frozen at every temperature. Anharmonicity, the long free paths of sound waves, any electrons' heat and a film's interfaces are left out.", "known_error": "It usually reads low, and it failed its check on films. For about 55 bulk oxide glasses at room temperature, it gave a median 0.8 of the measured value, and 0.65 to 1.1 for eight in ten. About a quarter of those were measured as diffusivities, which we multiplied by our own heat capacities. For 19 oxide and nitride films the median was 0.8 too, but that range was 0.5 to 1.6, and it predicted the changes between one laboratory's films no better than assuming none. In–Zn and In–Ga–Zn oxides read 0.45 to 0.75, and no oxide of Hf or Zr could be checked. Other temperatures are nearly unchecked, and the cold values can be much lower still, as Si₃N₄'s was at 100 K.", "at_300_k_w_per_m_k": 0.876, "along_x_y_and_z_at_300_k_w_per_m_k": [0.878, 0.9, 0.849], "by_temperature_w_per_m_k": {"100 K": 0.424, "150 K": 0.589, "200 K": 0.716, "250 K": 0.809, "300 K": 0.876, "400 K": 0.958, "500 K": 1.0, "600 K": 1.03}}, "dielectric_response": {"method": "Perturbation theory in r²SCAN+rVV10 by our DFT code, on a shifted 2×2×2 mesh, with the ions' part from the harmonic modes at Γ. One soft mode can dominate that part in a cell.", "known_error": "These weren't themselves checked against measurements. In 356 oxide cells both constants were a median 2% above those of a method in VASP, whose static constant erred by about 25% against measured oxides. That one was 1.6 to 1.8 times too high for five of nine films with much La or Zr, and only 0.4 to 0.6 of the four highest measured constants, those of Nb₂O₅, SrTa₂O₆, LaLuO₃ and a bismuth borate.", "electronic_dielectric_constant": 4.44, "static_dielectric_constant": 21.0, "mean_born_charges_e": {"Hf": 4.97, "La": 4.5, "O": -2.51}}, "run_times": ["r²SCAN+rVV10 relaxation, perturbation theory with a field and Allen–Feldman sums in our DFT code (98 atoms): 914 s on 16 vCPUs (AMD EPYC)."]}